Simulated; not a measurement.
{"formula": "CuNi3O6", "space_group": "Cmmm", "property": "magnetic ordering temperature, exchange couplings and magnons", "method": {"name": "r²SCAN linear response, with a classical Monte Carlo", "program": "The DFT code and UppASD 6.0.2"}, "notes": ["These values belong to the calculated collinear order, which may well not be the real one, and another order would have others.", "The spins are turned slightly, with all the electrons free to relax, and the energy is mapped on E = −Σ J e·e over pairs of unit vectors, so a positive J favours parallel spins.", "The response leaves out the U with which the crystal was relaxed.", "The model leaves out anisotropy, which can hold a collinear order against a small gain.", "The Curie–Weiss temperature is much rougher than an ordering temperature, and can have the wrong sign where couplings compete.", "A coupling's neighbours are the number of such pairs that an atom of its first site has, on average.", "An element's sites are numbered as they come in the structure.", "The remaining notes are on the crystal's structure and ground state.", "r²SCAN+U can choose the wrong magnetic order, or give one to a crystal that really has none."], "caution": "Some of these results are doubtful; see the notes after them.", "structure": {"cell": {"a": 6.881, "b": 9.386, "c": 2.846}, "sites": [["Cu", "2a", 0, 0, 0], ["Ni", "2b", 0.5, 0, 0], ["Ni", "4f", 0.25, 0.25, 0.5], ["O", "4j", 0, 0.1522, 0.5], ["O", "8p", 0.1929, 0.3711, 0]], "relaxed_in": "r²SCAN+U (U = 3 eV on Cu and 2.4 eV on Ni)", "starting_structure": "a calculated one from the Open Quantum Materials Database"}, "values": {"curie_temperature_K": null, "mean_field_temperature_K": null, "curie_weiss_temperature_K": -113, "model_keeps_the_order": false, "magnon_bandwidth_meV": null, "mean_spins_with_what_they_induce_μB": {"Cu": 1.06, "Ni1": 0.22, "Ni2": 0.31}, "chief_couplings": [{"pair": "Cu–Cu", "distance_Å": 2.85, "neighbours": 2, "spins": "parallel", "J_meV": -3.8}, {"pair": "Cu–Cu", "distance_Å": 5.69, "neighbours": 2, "spins": "parallel", "J_meV": -6.8}, {"pair": "Ni1–Ni1", "distance_Å": 2.85, "neighbours": 2, "spins": "parallel", "J_meV": 12.5}, {"pair": "Ni2–Ni2", "distance_Å": 2.85, "neighbours": 2, "spins": "parallel", "J_meV": 0.3}, {"pair": "Ni2–Ni2", "distance_Å": 3.44, "neighbours": 2, "spins": "parallel", "J_meV": 2.9}, {"pair": "Cu–Ni2", "distance_Å": 3.24, "neighbours": 8, "spins": "opposed", "J_meV": -4.4}, {"pair": "Ni1–Ni2", "distance_Å": 3.24, "neighbours": 8, "spins": "opposed", "J_meV": -2.3}, {"pair": "Cu–Ni1", "distance_Å": 3.44, "neighbours": 2, "spins": "parallel", "J_meV": 1.9}]}, "ground_state": {"method": "r²SCAN+U", "program": "dft", "energy_above_hull_meV_per_atom": 144, "magnetic_order": "ferrimagnetic"}, "notes_on_the_results": {"notes": ["An oxide or a halide without a gap is often a false metal, whose couplings can be far from the real crystal's.", "In this calculation it is a metal. The moment on O1 (0.20 μB) counts as induced, and not as a spin. Induced moments are by Hirshfeld's partitioning. The spins of Ni2 are given the atoms' own moments, by Hirshfeld's partitioning, since the DFT code's figure for the moment that turns with each is much smaller, or of the other sign. The magnons depend on that choice, and are rough.", "All of one atom's couplings add up to: Cu +29.4, Ni1 +54.5, Ni2 +37.6 meV. In such a sum each counts as positive where it favours this order. The model fades them out between 12 and 24 Å, and each sum is of the faded ones, though the chief couplings are given whole. In the model, parallel spins lie 30 meV per spin above this order, with the structure held.", "Cooled in UppASD, the model ends in a spiral or canted state, 0.59 meV per spin below this order. That gain is 2.9% of the cooled state's energy. In that state the Cu–Ni2 pairs at 3.24 Å that are opposed in this order have a mean cosine of −0.72, and the Cu–Cu pairs at 5.69 Å that are parallel in this order have a mean cosine of +0.13.", "In a classical Monte Carlo (UppASD) the cooled state orders at 117 K, against 178 K in mean field. Since that state isn't the collinear order that was calculated, neither of its temperatures is given as a value. Couplings from small turns may not hold so far from the calculated order, so they suggest only that turning some spins would lower it. Moments this small change their size as they turn, which the model leaves out, so the temperatures may be wrong by a factor of two or more. In a ferrimagnet the Curie–Weiss temperature describes only the susceptibility far above the transition, and says little about the transition itself.", "The response is on a k-mesh of 1,377 points, with a smearing of 0.1 eV.", "A metal's distant couplings converge slowly. In our test on 142 metals of up to 16 atoms, by the force theorem, a k-mesh 1.5 times as fine, with the couplings faded out by 36 Å, changed the mean-field temperature by a median 1%. It changed those stiffnesses and magnon speeds that we would give as values by a median 3%, and one in ten by over 14%, and it reversed the order's stability against small turns in 9 of the metals.", "The remaining notes are on the crystal's structure and ground state.", "The crystal comes out as a metal with its U, which suits insulators: a U favours moments, and an order of charges or orbitals that would open a gap can be missed."]}, "run_times": {"this_property": ["r²SCAN single point (10 atoms, 150 k-points, spin-polarised, light settings): 17 s on 4 vCPUs (AMD EPYC).", "r²SCAN single point with exchange couplings (10 atoms, 1,377 k-points, spin-polarised): 10 min on 8 vCPUs (Intel Xeon).", "UppASD, classical Heisenberg Monte Carlo temperature scan with the model's ground state (4 spins and 5,012 couplings per cell, supercells of some thousands of spins): 5.3 min on 4 vCPUs (AMD EPYC).", "Together these used 1.7 vCPU-hours."]}}